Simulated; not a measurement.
{"formula": "TlCrCl3", "space_group": "Pnma", "property": "electric field gradients and quadrupole couplings", "method": {"name": "r²SCAN+U+rVV10 (U = 1 eV on Cr)", "program": "dft", "known_error": "In our tests on 74 crystals, none a known magnet or with a U, 83 quadrupole couplings lay typically 10% from the measured ones, but small ones can be far off, and in four salts with nearly degenerate d orbitals Fe's Mössbauer splittings were mostly 1.6 to 3 times too large."}, "notes": ["The gradients are for atoms at rest. Vzz is the tensor's principal value of largest size. A coupling is the size of eQVzz/h, for the isotope's tabulated quadrupole moment Q (Stone, IAEA, INDC(NDS)-0833, 2021). A site's number counts its element's sites in the structure's order.", "Spin–orbit coupling is left out, which can move the gradients at and beside Tl. In our tests it moved some heavy elements' by next to nothing, and Bi's in Bi₂Se₃ by over half.", "We haven't compared a gradient at Tl with measurement, so the known error doesn't cover it.", "The gradients are those of the magnetic state, whose order, uneven filling of the orbitals or slight distortion can give a site a gradient or an asymmetry that the structure's symmetry forbids. Where it makes a site's atoms differ, the largest is given. An NQR line leaves out the hyperfine field of that order, which would split it.", "The remaining notes are on the crystal's structure and ground state.", "In our tests on five chlorides and bromides, the gap in r²SCAN with a U was up to 1.5 eV too narrow.", "r²SCAN+U+rVV10 can choose the wrong magnetic order, or give one to a crystal that really has none."], "caution": "The crystal's structure or ground state is in some doubt; see the notes after the results.", "values": {"sites": {"Tl": {"Vzz_1e21_V_per_m2": -4.16, "asymmetry": 0.12}, "Cr": {"Vzz_1e21_V_per_m2": 8.73, "asymmetry": 0.07, "isotope": "53Cr", "quadrupole_coupling_size_MHz": 31.6, "highest_NQR_line_MHz": 15.8}, "Cl1": {"Vzz_1e21_V_per_m2": 6.36, "asymmetry": 0.61, "Vzz_axis": "towards a neighbouring Cr", "isotope": "35Cl", "quadrupole_coupling_size_MHz": 12.6, "highest_NQR_line_MHz": 6.66}, "Cl2": {"Vzz_1e21_V_per_m2": -5.71, "asymmetry": 0.6, "Vzz_axis": "at 81° to its shortest bond (to Cr)", "isotope": "35Cl", "quadrupole_coupling_size_MHz": 11.3, "highest_NQR_line_MHz": 5.97}, "Cl3": {"Vzz_1e21_V_per_m2": 4.05, "asymmetry": 0.59, "Vzz_axis": "towards a neighbouring Cr", "isotope": "35Cl", "quadrupole_coupling_size_MHz": 8.0, "highest_NQR_line_MHz": 4.22}}}, "structure": {"cell": {"a": 8.75, "b": 3.901, "c": 14.256}, "sites": [["Tl", "4c", 0.0604, 0.25, 0.1708], ["Cr", "4c", 0.3413, 0.25, 0.9494], ["Cl", "4c", 0.2282, 0.25, 0.7994], ["Cl", "4c", 0.3247, 0.25, 0.5035], ["Cl", "4c", 0.468, 0.25, 0.0991]], "relaxed_in": "r²SCAN+U+rVV10 (U = 1 eV on Cr)", "starting_structure": "a guess, made by putting other elements into another crystal's structure, and relaxing or resizing it with learned potentials"}, "ground_state": {"method": "r²SCAN+U+rVV10", "program": "dft", "energy_above_hull_meV_per_atom": 12, "magnetic_order": "antiferromagnetic"}, "notes_on_the_results": {"notes": ["By Löwdin's projections, Cl1's p orbital along the axis of Vzz holds 1.77 electrons, and the two across it 1.85 each on average; Cl2's p orbital along the axis of Vzz holds 1.88 electrons, and the two across it 1.82 each on average; Cl3's p orbital along the axis of Vzz holds 1.78 electrons, and the two across it 1.87 each on average. These counts move charge from anions to cations, so they compare only between sites with like neighbours, and to about 0.03 electron. In our tests an imbalance of under 0.2 electron followed the gradient poorly.", "The remaining notes are on the crystal's structure and ground state.", "The crystal lies 12 meV per atom above another structure of this formula, one from our own calculations in space group P2_1/c.", "The electrons with a U may settle in several states, and this is the lowest that a search found in this cell."]}, "run_times": {"this_property": ["r²SCAN+U+rVV10 single point with electric field gradients (20 atoms, 84 k-points, spin-polarised): 79 s on 16 vCPUs (Intel Xeon).", "r²SCAN+U+rVV10 single point (20 atoms, 84 k-points, spin-polarised): 95 s on 16 vCPUs (Intel Xeon).", "Together these used 46 vCPU-minutes."]}}